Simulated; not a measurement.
{"formula": "GeIrS4", "space_group": "C2/m", "property": "one free layer's structure and bands, and the energy to peel it off the crystal", "method": {"name": "r²SCAN+rVV10", "program": "dft", "known_error": "Layers with moments or a Hubbard U are all but untested against measurement, and in our tests of r²SCAN+rVV10 on others its exfoliation energies lay within the wide scatter of measurements for three crystals and 35% under the one measurement for a fourth, and of gapless layers only graphene has been compared, whose work function it put 0.3 eV too low."}, "notes": ["The layer's values leave out spin–orbit coupling.", "r²SCAN can give a metal moments that the real one lacks, so the layer's may be false, and so may the bands that it has with them.", "The shortest contact between the crystal's layers is S–S.", "The layer was relaxed with about 14 Å of vacuum between its images, keeping its symmetry, and wasn't tested for distortions or unstable vibrations. Its cell is converged to about 0.3% by its stress, with any steps made between relaxations in fixed cells.", "The space group and the ground state are the bulk crystal's, as are the sizes of the errors in the later notes, though their warnings about the method hold for the layer too."], "caution": "Some of these results are doubtful; see the notes after them.", "structure": {"free_layer": {"layer_group_in_its_standard_setting": "p2/m11", "cell": {"a": 3.455, "b": 6.022, "gamma": 90.0}, "columns": ["element", "x", "y", "height_Å", "moment_within_its_sphere_μB"], "atoms": [["Ge", 0.0, 0.0, 0.0, 0.0], ["Ir", 0.5, 0.5, 0.0, 0.26], ["S", 0.5, 0.8196, -1.324, 0.06], ["S", 0.0, 0.3331, -1.269, 0.07], ["S", 0.0, 0.6669, 1.269, 0.07], ["S", 0.5, 0.1804, 1.324, 0.06]], "relaxed_in": "r²SCAN+rVV10"}, "bulk_crystal": {"cell": {"a": 10.895, "b": 3.5, "c": 6.034, "beta": 99.09}, "sites": [["Ge", "2a", 0, 0, 0], ["Ir", "2d", 0, 0.5, 0.5], ["S", "4i", 0.1161, 0, 0.3694], ["S", "4i", 0.3788, 0, 0.1446]], "relaxed_in": "r²SCAN+rVV10", "starting_structure": "a calculated one from the Alexandria database"}}, "values": {"exfoliation_energy_meV_per_Å2": 23.4, "exfoliation_energy_meV_per_atom": 82, "exfoliation_energy_from_a_better_stacking_meV_per_Å2": 29.9, "layer_band_gap_eV": 0.0, "layer_states_at_fermi_level_per_eV_per_atom": 0.59, "layer_work_function_eV": 6.46, "layer_magnetic_order": "ferromagnetic", "layer_net_moment_μB_per_formula_unit": 0.7, "layer_thickness_between_outermost_nuclei_Å": 2.65, "layer_strain_when_freed_percent": {"least": -1.3, "greatest": -0.2}, "layer_spacing_in_the_crystal_Å": 5.38, "shortest_contact_between_layers_Å": 3.36}, "ground_state": {"method": "r²SCAN+rVV10", "program": "dft", "energy_above_hull_meV_per_atom": 90, "magnetic_order": "none"}, "notes_on_the_results": {"notes": ["By an estimate from runs of rigid layers, the crystal would gain 6.5 meV/Å² by sliding its layers to another stacking.", "Unlike the crystal, the free layer has moments, from a start with parallel spins, which alone was tried."]}, "run_times": {"this_property": ["r²SCAN+rVV10 single point, 13 runs (6 atoms): from 12 s (144 k-points, spin-polarised, cell with vacuum) to 31 s (1,872 k-points) on 16 vCPUs, summing to 4.0 min.", "r²SCAN+rVV10 single point (6 atoms, 144 k-points, cell with vacuum): 17 s on 4 vCPUs (Intel Xeon).", "r²SCAN+rVV10 relaxation in a fixed cell, 4 runs (6 atoms, 144 k-points, spin-polarised, cell with vacuum): from 9 s (4 steps) to 19 s (5 steps) on 16 vCPUs, summing to 56 s.", "r²SCAN+rVV10 single point with band energies (6 atoms, 144 k-points, bands at 201 k-points, spin-polarised, cell with vacuum): 20 s on 16 vCPUs (Intel Xeon).", "Together these used 85 vCPU-minutes."]}}